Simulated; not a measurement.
{"film": "amorphous SiBCN with 8% H", "gas": "H₂O", "bond": "B–C", "reaction": "B–C + H₂O → B–OH + H–C", "method": "Plane-wave PAW DFT in VASP 6.6.1, at Γ, in fixed periodic cells with one molecule and no spin. The learned potential PET-MAD, with D3(BJ), proposed paths from each bond's roomiest sides, chose the bonds that DFT repeats, and chose the optimiser's steps. r²SCAN+rVV10 converged every minimum and saddle on its own forces at 400 eV, and relaxed down both sides of each saddle. Vibrations, and the energies that an outcome or a doubt quotes, are also at those settings. The other energies are single points at those structures, at 600 eV and with harder PAW datasets for most non-metals, in r²SCAN+rVV10, r²SCAN, rev-vdW-DF2 and PBE0-D3(BJ), of which the last three may prefer other structures. The top and the products were also tried as a triplet and with opposed spins, in r²SCAN+rVV10.", "cells": "The film is modelled by 5 periodic cells, with no surface, which were chosen from 12 for a low energy and a wide gap. Each was built from chosen groups, with no dangling bond, by Wooten, Winer and Weaire's bond switching on our own rough springs, at a chosen 2.3 g/cm³, so its chemistry is assumed, and a deposited film has more defects. The learned potential PET-MAD-S 1.6 then relaxed each, with or without a brief anneal, and kept whichever of 20 or more local disturbances lowered it, and r²SCAN+rVV10 relaxed it to zero stress. Relaxing them broke a few bonds in four of the five, so their gaps and their easiest reactions may be those of defects. This record uses 3 of them, with their atoms relaxed again in VASP.", "atoms_in_a_cell": {"Si": 28, "B": 24, "N": 54, "C": 8, "H": 10}, "check_against_measurements": "These reactions missed our check against the literature, which is thin, and covers only H₂O and H₂ at Si–O, Ge–O, Si–Si and Si–N. With zero-point energies, r²SCAN+rVV10's lowest energies of reaction were 0.5 to 1.6 eV under four measured enthalpies, in silica, a sodium silicate and amorphous silicon, with one sign right. That mean error of 1.1 eV, or 530% of their size, misses both our first mark of 35% and the looser 0.3 eV that replaced it. Looking afterwards, we found each measured value between our lowest and typical ones, so these quickly made cells' most strained bonds are probably weaker than those that such measurements see. Only two of three measured orders were right, as H₂ came out harder to free from silicon than from its nitride. Two barriers met their mark of 25% on average, which says little: H₂'s release from silicon was 36% too high, and SiO₂'s typical barrier for H₂O matched a value that a model only extrapolates from the growth of cracks.", "known_errors": "In 14 such reactions of small molecules, all four functionals put the top too low against CCSD(T), by 0.16 to 0.23 eV on average (12 to 18%). So their agreement doesn't bound the error, and a rate may be 10³ to 10⁴ times too high at 25 °C, though tunnelling would raise the true one. Their energies of reaction were 0.03 to 0.05 eV off (4 to 8%). At 26 bonds in films, none of them a sulphide or selenide, our second DFT code agreed in r²SCAN+rVV10 to about 0.01 eV (1 to 2%). So did a 2×2×2 mesh, but for In₂O₃ and silicon's Si–Si, where it was 0.05 to 0.08 eV higher (3 to 13%). The search can miss the molecule's lowest pose near a bond, which leaves a barrier too low. The rest is by the learned potential. In a cell twice as wide, tops moved by 0.05 eV on average (3%) and products by 0.08 eV (13%), mostly down. The choice of random bonds leaves a typical value unsure by about 0.2 eV (11% of a top, and 27% of an energy of reaction), and a lowest value depends on these cells' few most strained bonds. In eight cases of silicon's compounds with no metal, a search with twice the effort moved no lowest or median top or energy of reaction by over 0.07 eV (7% of their mean size).", "definitions": "The molecule H–Y splits across one of the film's bonds M–X, to give M–Y and X–H. Here M is B, X is C, and Y is the molecule's O. Energies over the free gas include the strain of making room in a cell of fixed volume, which a surface would spare, and which can outweigh the bonds' own energies in a dense film or for a large molecule. The molecule reacts alone, inside the film. A second molecule, a surface, a charge or a radical can lower the barrier greatly. Other reactions, as where H goes to an atom that isn't bonded to M, weren't searched, and may be easier or end lower. These products too may lie lower once they have moved further apart. The top is the path's highest saddle, and the barrier counts from the lowest minimum found before it, which is usually the intact molecule near the bond or bound to M. Its way through the film to that minimum isn't included, and may be the slower step. The potential also proposed other forms of the molecule and of the products near the path's two ends, and the ways between those and the path weren't followed. The energy of reaction is that of the products' lowest form found. Where the film relaxed lower once the gas was taken away, energies count from that. Rates are for one bond, by harmonic transition-state theory, with no tunnelling or back reaction. Only the molecule, M, X and X's own H vibrate, none more softly than 60 cm⁻¹. A prefactor goes with the barrier as given, and so holds the zero-point term. The rate at 1 bar is the rate once there times the chance that a molecule is there, in equilibrium with an ideal gas, and free energies have each gas at 1 bar. The film needn't last at these temperatures.", "search": "The cells have 42 such bonds. The potential searched 24 at random, and 16 more whose tops or products were their cell's lowest in a quicker look at the rest. At the random ones it found other bonds reacting too or instead at 11, a saddle at 9, no path at 2, products that didn't last at 1 and the molecule splitting at another bond first at 1. Those counts aren't DFT's.", "summary_eV": {"the lowest top over the free gas": {"r²SCAN+rVV10": -0.11, "r²SCAN": 0.13, "rev-vdW-DF2": -0.04, "PBE0-D3(BJ)": -0.09, "note": "Of the 6 bonds studied, the molecule splits at another bond first at 2."}, "the barrier at the bond with the lowest top": {"r²SCAN+rVV10": 0.99, "r²SCAN": 0.98, "rev-vdW-DF2": 1.01, "PBE0-D3(BJ)": 1.11, "note": "Of the 6 bonds studied, the molecule splits at another bond first at 2."}, "the lowest energy of reaction": {"r²SCAN+rVV10": -2.55, "r²SCAN": -2.33, "rev-vdW-DF2": -2.27, "PBE0-D3(BJ)": -2.49}, "a typical top over the free gas": {"r²SCAN+rVV10": 1.12, "r²SCAN": 1.34, "rev-vdW-DF2": 1.19, "PBE0-D3(BJ)": 1.17, "note": "It's over 3 bonds. The potential found a path of this reaction's own at only 9 of 24 random bonds. A doubt at one of them: The path's stretches weren't all joined by saddles' own descents, so it may have a further hump."}, "a typical barrier": {"r²SCAN+rVV10": 1.81, "r²SCAN": 1.81, "rev-vdW-DF2": 1.79, "PBE0-D3(BJ)": 1.84, "note": "It's over 3 bonds. The potential found a path of this reaction's own at only 9 of 24 random bonds. A doubt at one of them: The path's stretches weren't all joined by saddles' own descents, so it may have a further hump."}, "a typical energy of reaction": {"r²SCAN+rVV10": -0.29, "r²SCAN": -0.09, "rev-vdW-DF2": -0.11, "PBE0-D3(BJ)": -0.26, "note": "It's over 3 bonds. The potential found a path of this reaction's own at only 9 of 24 random bonds."}}, "methods_agree_on": {"the sign of the lowest energy of reaction": true, "the sign of a typical energy of reaction": true, "the order of the bonds' tops": true, "the order of their energies of reaction": true}, "bonds": [{"cell": 1, "atoms_M_and_X": [40, 104], "chosen_for": "a low top", "outcome": "By DFT, the molecule splits at another bond first, so only these products are given, as DFT relaxed them from the potential's. M and X stay bonded in the products.", "over_the_free_gas_and_the_bare_film_eV": {"products": {"r²SCAN+rVV10": -2.14, "r²SCAN": -1.94, "rev-vdW-DF2": -2.06, "PBE0-D3(BJ)": -2.24}}, "r²SCAN+rVV10": {"zero-point_energies_to_add_eV": {"products": 0.15}, "bare_film": {"M's_neighbours_Å": "N 1.34, C 1.42", "X's_neighbours_Å": "B 1.42, Si 1.77, Si 1.87", "angles_at_X_from_M_degrees": [117, 125], "distances_Å": {"M–X": 1.42}, "Bader_charges": {"M": 2.06, "X": -2.62}, "gap_at_Γ_eV": {"r²SCAN+rVV10": 2.67, "PBE0-D3(BJ)": 4.09}}, "products": {"distances_Å": {"M–X": 1.59, "M–Y": 1.37, "Y–H": 3.35, "X–H": 1.1}, "Bader_charges": {"M": 2.23, "X": -2.07, "Y": -1.44, "H": 0.07}, "Y's_neighbours_Å": "H 0.98, B 1.37", "gap_at_Γ_eV": {"r²SCAN+rVV10": 3.08, "PBE0-D3(BJ)": 4.67}}, "atoms_about_M_in_the_products_Å": "B(M) 0.00 0.00 0.00; O(Y) -1.32 0.33 -0.13; N 0.87 0.16 -1.17; C(X) 0.50 -0.46 1.44; H -1.51 0.71 -1.01; H(H) 1.54 -0.75 1.23; Si 0.80 1.73 -1.90; Si 0.76 0.77 2.85; Si -0.04 -2.04 2.30; N 2.91 1.05 0.77; N -0.75 1.76 -2.67; H -3.23 0.73 0.81; B 3.76 0.44 -0.20; N -1.29 -1.76 3.43; N 1.37 -2.25 3.25; N -3.71 1.55 1.17; Si 4.05 0.12 1.82; N 3.78 -1.59 2.08; Si 2.68 -2.93 2.43", "rates": {"25 °C": {"free_energy_of_reaction_eV": -1.55}, "400 °C": {"free_energy_of_reaction_eV": -0.92}, "900 °C": {"free_energy_of_reaction_eV": -0.1}}}}, {"cell": 1, "atoms_M_and_X": [48, 101], "chosen_for": "a low top", "outcome": "The path has one saddle.", "over_the_free_gas_and_the_bare_film_eV": {"before the top": {"r²SCAN+rVV10": -1.1, "r²SCAN": -0.86, "rev-vdW-DF2": -1.05, "PBE0-D3(BJ)": -1.2}, "top": {"r²SCAN+rVV10": -0.11, "r²SCAN": 0.13, "rev-vdW-DF2": -0.04, "PBE0-D3(BJ)": -0.09}, "products": {"r²SCAN+rVV10": -1.86, "r²SCAN": -1.65, "rev-vdW-DF2": -1.61, "PBE0-D3(BJ)": -1.89}}, "barrier_eV": {"r²SCAN+rVV10": 0.99, "r²SCAN": 0.98, "rev-vdW-DF2": 1.01, "PBE0-D3(BJ)": 1.11}, "r²SCAN+rVV10": {"zero-point_energies_to_add_eV": {"before the top": 0.14, "top": -0.02, "products": 0.16}, "top's_imaginary_wavenumber_with_the_rest_of_the_film_held_per_cm": 1312, "bare_film": {"M's_neighbours_Å": "N 1.46, N 1.51, C 1.59", "X's_neighbours_Å": "B 1.55, B 1.59, B 1.72, Si 1.82", "angles_at_X_from_M_degrees": [99, 116, 126], "distances_Å": {"M–X": 1.59}, "Bader_charges": {"M": 2.14, "X": -2.58}, "gap_at_Γ_eV": {"r²SCAN+rVV10": 2.67, "PBE0-D3(BJ)": 4.09}}, "before the top": {"distances_Å": {"M–X": 1.66, "M–Y": 1.61, "Y–H": 1.0, "X–H": 2.38}, "Bader_charges": {"M": 2.2, "X": -2.6, "Y": -1.36, "H": 0.64}, "Y's_neighbours_Å": "H 1.00, H 1.00, B 1.61", "gap_at_Γ_eV": {"r²SCAN+rVV10": 2.98, "PBE0-D3(BJ)": 4.56}}, "top": {"distances_Å": {"M–X": 1.86, "M–Y": 1.56, "Y–H": 1.19, "X–H": 1.43}, "Bader_charges": {"M": 2.2, "X": -2.46, "Y": -1.38, "H": 0.52}, "gap_at_Γ_eV": {"r²SCAN+rVV10": 2.69, "PBE0-D3(BJ)": 4.12}}, "products": {"distances_Å": {"M–X": 2.81, "M–Y": 1.39, "Y–H": 1.92, "X–H": 1.07}, "Bader_charges": {"M": 2.32, "X": -2.07, "Y": -1.44, "H": 0.02}, "Y's_neighbours_Å": "H 0.97, B 1.39", "gap_at_Γ_eV": {"r²SCAN+rVV10": 2.63, "PBE0-D3(BJ)": 4.05}}, "atoms_about_M_at_the_top_Å": "B(M) 0.00 0.00 0.00; N 1.46 0.27 -0.07; N -0.35 -0.65 1.33; O(Y) -0.64 -0.81 -1.17; H(H) -0.72 0.36 -1.39; C(X) -0.70 1.59 -0.67; H 0.00 -1.41 -1.63; B -0.65 -2.06 1.10; Si 1.80 1.17 1.36; B 2.14 0.51 -1.29; B 0.69 -0.82 2.34; B -0.50 2.58 0.48; N 0.56 2.37 1.43; N 0.40 -2.78 0.40; H -2.85 -0.56 -0.65; B 0.29 2.43 -1.74; N 1.89 -0.19 -2.57; Si -2.48 1.72 -1.07; N -3.25 0.34 -0.42; N 0.14 1.78 -3.10; N 0.98 -2.80 -2.63; N -1.09 3.93 0.48; C 1.15 3.70 -1.38; H 0.34 -2.51 -3.38; N -2.56 2.10 -2.81", "rates": {"25 °C": {"log10_prefactor_per_s": 15.4, "log10_rate_once_there_per_s": -1.4, "log10_rate_at_1_bar_per_s": -1.4, "its_range_over_the_methods": [-3.3, -1.3], "free_energy_of_reaction_eV": -1.23}, "400 °C": {"log10_prefactor_per_s": 14.2, "log10_rate_once_there_per_s": 6.8, "log10_rate_at_1_bar_per_s": 5.6, "its_range_over_the_methods": [3.8, 5.6], "free_energy_of_reaction_eV": -0.58}, "900 °C": {"log10_prefactor_per_s": 14.0, "log10_rate_once_there_per_s": 9.7, "log10_rate_at_1_bar_per_s": 5.3, "its_range_over_the_methods": [4.3, 5.3], "free_energy_of_reaction_eV": 0.27}}}}, {"cell": 1, "atoms_M_and_X": [51, 103], "chosen_for": "being typical", "outcome": "The path has one saddle.", "over_the_free_gas_and_the_bare_film_eV": {"before the top": {"r²SCAN+rVV10": -0.67, "r²SCAN": -0.43, "rev-vdW-DF2": -0.56, "PBE0-D3(BJ)": -0.58}, "top": {"r²SCAN+rVV10": 1.38, "r²SCAN": 1.61, "rev-vdW-DF2": 1.41, "PBE0-D3(BJ)": 1.45}, "products": {"r²SCAN+rVV10": -0.21, "r²SCAN": 0.01, "rev-vdW-DF2": -0.13, "PBE0-D3(BJ)": -0.09}}, "barrier_eV": {"r²SCAN+rVV10": 2.05, "r²SCAN": 2.05, "rev-vdW-DF2": 1.97, "PBE0-D3(BJ)": 2.03}, "r²SCAN+rVV10": {"zero-point_energies_to_add_eV": {"before the top": 0.09, "top": -0.01, "products": 0.14}, "top's_imaginary_wavenumber_with_the_rest_of_the_film_held_per_cm": 1054, "bare_film": {"M's_neighbours_Å": "N 1.43, N 1.44, C 1.55", "X's_neighbours_Å": "B 1.55, B 1.59, Si 1.82, Si 1.90", "angles_at_X_from_M_degrees": [99, 111, 118], "distances_Å": {"M–X": 1.55}, "Bader_charges": {"M": 2.18, "X": -2.74}, "gap_at_Γ_eV": {"r²SCAN+rVV10": 2.67, "PBE0-D3(BJ)": 4.09}}, "before the top": {"distances_Å": {"M–X": 1.56, "M–Y": 2.42, "Y–H": 0.98, "X–H": 3.23}, "Bader_charges": {"M": 2.2, "X": -2.73, "Y": -1.26, "H": 0.62}, "Y's_neighbours_Å": "H 0.98, H 0.98", "gap_at_Γ_eV": {"r²SCAN+rVV10": 2.68, "PBE0-D3(BJ)": 4.11}}, "top": {"distances_Å": {"M–X": 1.84, "M–Y": 1.55, "Y–H": 1.35, "X–H": 1.31}, "Bader_charges": {"M": 2.26, "X": -2.49, "Y": -1.33, "H": 0.38}, "gap_at_Γ_eV": {"r²SCAN+rVV10": 2.66, "PBE0-D3(BJ)": 4.09}}, "products": {"distances_Å": {"M–X": 2.63, "M–Y": 1.37, "Y–H": 2.53, "X–H": 1.06}, "Bader_charges": {"M": 2.32, "X": -2.09, "Y": -1.44, "H": -0.02}, "Y's_neighbours_Å": "H 0.97, B 1.37", "gap_at_Γ_eV": {"r²SCAN+rVV10": 2.66, "PBE0-D3(BJ)": 4.08}}, "atoms_about_M_at_the_top_Å": "B(M) 0.00 0.00 0.00; H(H) -0.36 1.16 0.79; N 0.07 -1.18 0.84; N 0.01 -0.14 -1.47; O(Y) 0.97 1.06 0.59; C(X) -1.58 0.83 0.45; H 1.10 1.77 -0.06; B 0.41 -1.39 -2.09; Si -0.65 -2.47 0.03; Si -0.33 1.25 -2.42; Si -0.70 -1.28 2.33; B -1.80 1.09 2.01; Si -1.62 2.46 -0.39; N -2.27 -1.97 -0.25; Si -2.99 -0.39 -0.05; N -0.26 2.71 -1.40; N -1.05 0.31 2.95; H 3.07 -0.12 1.07; N -1.73 3.68 0.77; N -2.93 1.88 2.44; N -3.16 2.96 -0.94", "rates": {"25 °C": {"log10_prefactor_per_s": 13.8, "log10_rate_once_there_per_s": -20.9, "log10_rate_at_1_bar_per_s": -20.9, "its_range_over_the_methods": [-22.1, -19.6], "free_energy_of_reaction_eV": 0.39}, "400 °C": {"log10_prefactor_per_s": 12.7, "log10_rate_once_there_per_s": -2.7, "log10_rate_at_1_bar_per_s": -5.5, "its_range_over_the_methods": [-7.3, -5.5], "free_energy_of_reaction_eV": 1.02}, "900 °C": {"log10_prefactor_per_s": 12.3, "log10_rate_once_there_per_s": 3.5, "log10_rate_at_1_bar_per_s": -1.0, "its_range_over_the_methods": [-2.0, -1.0], "free_energy_of_reaction_eV": 1.83}}}}, {"cell": 2, "atoms_M_and_X": [38, 100], "chosen_for": "being typical", "outcome": "The path has one saddle.", "over_the_free_gas_and_the_bare_film_eV": {"before the top": {"r²SCAN+rVV10": -0.69, "r²SCAN": -0.48, "rev-vdW-DF2": -0.64, "PBE0-D3(BJ)": -0.64}, "top": {"r²SCAN+rVV10": 0.87, "r²SCAN": 1.08, "rev-vdW-DF2": 0.92, "PBE0-D3(BJ)": 0.96}, "products": {"r²SCAN+rVV10": -1.05, "r²SCAN": -0.85, "rev-vdW-DF2": -0.9, "PBE0-D3(BJ)": -0.97}}, "barrier_eV": {"r²SCAN+rVV10": 1.56, "r²SCAN": 1.55, "rev-vdW-DF2": 1.55, "PBE0-D3(BJ)": 1.6}, "r²SCAN+rVV10": {"zero-point_energies_to_add_eV": {"before the top": 0.08, "top": 0.02, "products": 0.15}, "top's_imaginary_wavenumber_with_the_rest_of_the_film_held_per_cm": 837, "bare_film": {"M's_neighbours_Å": "N 1.46, N 1.49, C 1.61", "X's_neighbours_Å": "B 1.61, Si 1.88, Si 1.88, Si 1.89", "angles_at_X_from_M_degrees": [102, 110, 132], "distances_Å": {"M–X": 1.61}, "Bader_charges": {"M": 2.17, "X": -2.74}, "gap_at_Γ_eV": {"r²SCAN+rVV10": 2.74, "PBE0-D3(BJ)": 4.3}}, "before the top": {"distances_Å": {"M–X": 1.61, "M–Y": 3.26, "Y–H": 0.97, "X–H": 4.04}, "Bader_charges": {"M": 2.17, "X": -2.75, "Y": -1.27, "H": 0.61}, "Y's_neighbours_Å": "H 0.97, H 0.98", "gap_at_Γ_eV": {"r²SCAN+rVV10": 2.74, "PBE0-D3(BJ)": 4.3}}, "top": {"distances_Å": {"M–X": 2.71, "M–Y": 1.39, "Y–H": 1.16, "X–H": 1.49}, "Bader_charges": {"M": 2.31, "X": -2.64, "Y": -1.46, "H": 0.47}, "other_bonds_changed": {"made": {"N–H": 1}, "parted": {"O(Y)–H": 1}}, "gap_at_Γ_eV": {"r²SCAN+rVV10": 2.74, "PBE0-D3(BJ)": 4.3}}, "products": {"distances_Å": {"M–X": 2.8, "M–Y": 1.38, "Y–H": 2.41, "X–H": 1.09}, "Bader_charges": {"M": 2.31, "X": -2.15, "Y": -1.46, "H": 0.03}, "Y's_neighbours_Å": "H 0.98, B 1.38", "gap_at_Γ_eV": {"r²SCAN+rVV10": 2.74, "PBE0-D3(BJ)": 4.31}}, "atoms_about_M_at_the_top_Å": "B(M) 0.00 0.00 0.00; O(Y) 0.76 -0.37 1.10; N -1.08 -0.92 -0.30; N 0.22 1.38 -0.55; H(H) 0.03 0.28 1.72; H -1.70 -0.68 -1.07; H 2.07 0.81 1.40; C(X) -0.85 1.41 2.15; B -0.08 2.04 -1.84; Si 1.58 2.42 -0.17; Si -1.90 -2.09 0.76; N 2.06 1.86 1.48; Si 0.65 2.22 2.65; Si -2.36 2.20 1.59; B -0.27 -1.92 3.22; B -3.25 -0.24 2.15; Si -1.30 0.64 3.72; N -3.58 0.99 1.47; N -0.59 -0.85 4.11; N 0.96 1.69 4.21; N 0.63 3.87 2.57; C -3.05 0.06 3.63; N -2.98 3.12 3.00", "rates": {"25 °C": {"log10_prefactor_per_s": 12.8, "log10_rate_once_there_per_s": -13.5, "log10_rate_at_1_bar_per_s": -13.5, "its_range_over_the_methods": [-14.3, -13.5], "free_energy_of_reaction_eV": -0.45}, "400 °C": {"log10_prefactor_per_s": 11.9, "log10_rate_once_there_per_s": 0.2, "log10_rate_at_1_bar_per_s": -2.2, "its_range_over_the_methods": [-3.8, -2.2], "free_energy_of_reaction_eV": 0.2}, "900 °C": {"log10_prefactor_per_s": 11.5, "log10_rate_once_there_per_s": 4.8, "log10_rate_at_1_bar_per_s": 0.6, "its_range_over_the_methods": [-0.3, 0.6], "free_energy_of_reaction_eV": 1.03}}}, "doubts": ["Some of these results are doubtful; see the notes after them."], "notes_on_the_results": {"doubts": ["The path's stretches weren't all joined by saddles' own descents, so it may have a further hump."]}}, {"cell": 3, "atoms_M_and_X": [38, 101], "chosen_for": "being typical", "outcome": "The path has one saddle. The barrier counts from another minimum of the molecule's, which lies 0.60 eV under the path's start. That minimum was found close by in another search, which may not be among these runs. The molecule rests on another atom than M, and the barrier includes its move from there, where it may split more easily.", "over_the_free_gas_and_the_bare_film_eV": {"before the top": {"r²SCAN+rVV10": -0.73, "r²SCAN": -0.49, "rev-vdW-DF2": -0.59, "PBE0-D3(BJ)": -0.79}, "top": {"r²SCAN+rVV10": 1.11, "r²SCAN": 1.33, "rev-vdW-DF2": 1.26, "PBE0-D3(BJ)": 1.11}, "products": {"r²SCAN+rVV10": 0.37, "r²SCAN": 0.56, "rev-vdW-DF2": 0.69, "PBE0-D3(BJ)": 0.3}}, "barrier_eV": {"r²SCAN+rVV10": 1.84, "r²SCAN": 1.82, "rev-vdW-DF2": 1.84, "PBE0-D3(BJ)": 1.89}, "r²SCAN+rVV10": {"zero-point_energies_to_add_eV": {"before the top": 0.14, "top": -0.03, "products": 0.14}, "top's_imaginary_wavenumber_with_the_rest_of_the_film_held_per_cm": 921, "bare_film": {"M's_neighbours_Å": "N 1.42, N 1.51, C 1.60", "X's_neighbours_Å": "B 1.54, B 1.60, B 1.61, B 1.72", "angles_at_X_from_M_degrees": [108, 118, 119], "distances_Å": {"M–X": 1.6}, "Bader_charges": {"M": 2.16, "X": -2.48}, "gap_at_Γ_eV": {"r²SCAN+rVV10": 2.25, "PBE0-D3(BJ)": 3.82}}, "before the top": {"distances_Å": {"M–X": 1.59, "M–Y": 3.04, "Y–H": 1.02, "X–H": 3.09}, "Bader_charges": {"M": 2.16, "X": -2.41, "Y": -1.35, "H": 0.64}, "Y's_neighbours_Å": "H 0.98, H 1.02, B 1.57", "other_bonds_changed": {"made": {"B–O(Y)": 1}}, "gap_at_Γ_eV": {"r²SCAN+rVV10": 2.11, "PBE0-D3(BJ)": 3.72}}, "top": {"distances_Å": {"M–X": 1.84, "M–Y": 1.56, "Y–H": 1.31, "X–H": 1.29}, "Bader_charges": {"M": 2.24, "X": -2.32, "Y": -1.37, "H": 0.45}, "gap_at_Γ_eV": {"r²SCAN+rVV10": 2.2, "PBE0-D3(BJ)": 3.76}}, "products": {"distances_Å": {"M–X": 2.56, "M–Y": 1.38, "Y–H": 1.98, "X–H": 1.07}, "Bader_charges": {"M": 2.33, "X": -1.97, "Y": -1.44, "H": 0.01}, "Y's_neighbours_Å": "H 0.97, B 1.38", "gap_at_Γ_eV": {"r²SCAN+rVV10": 2.23, "PBE0-D3(BJ)": 3.79}}, "atoms_about_M_at_the_top_Å": "B(M) 0.00 0.00 0.00; N 0.95 -0.19 1.09; N 0.49 0.78 -1.19; H(H) -1.39 -0.54 0.45; O(Y) -1.24 0.75 0.57; C(X) -0.96 -1.55 -0.22; H -1.07 1.09 1.46; B 1.69 1.07 1.17; B -0.07 -2.79 -0.18; B -1.95 -1.55 -1.50; Si 1.58 0.47 -2.49; Si 0.83 2.52 -1.39; B -1.79 -2.23 1.19; N 1.01 -2.89 0.78; H -2.80 1.52 0.36; H -1.46 2.89 -1.28; N -3.25 -0.94 -1.27; N -3.12 -1.69 1.38; N -1.80 -2.58 -2.48; N -3.55 2.22 0.39; N -1.71 2.94 2.48; B -1.75 -3.60 -1.39; C -0.32 -4.16 -1.10; C -1.41 -3.61 1.89; Si -3.78 -2.13 -0.17; N -2.79 -3.59 -0.39", "rates": {"25 °C": {"log10_prefactor_per_s": 15.7, "log10_rate_once_there_per_s": -15.4, "log10_rate_at_1_bar_per_s": -15.4, "its_range_over_the_methods": [-17.1, -15.4], "free_energy_of_reaction_eV": 0.97}, "400 °C": {"log10_prefactor_per_s": 14.5, "log10_rate_once_there_per_s": 0.7, "log10_rate_at_1_bar_per_s": -3.3, "its_range_over_the_methods": [-5.0, -3.3], "free_energy_of_reaction_eV": 1.62}, "900 °C": {"log10_prefactor_per_s": 14.2, "log10_rate_once_there_per_s": 6.3, "log10_rate_at_1_bar_per_s": 0.3, "its_range_over_the_methods": [-0.7, 0.3], "free_energy_of_reaction_eV": 2.44}}}}, {"cell": 3, "atoms_M_and_X": [42, 100], "chosen_for": "a low top and low products", "outcome": "By DFT, the molecule splits at another bond first, so only these products are given, as DFT relaxed them from the potential's.", "over_the_free_gas_and_the_bare_film_eV": {"products": {"r²SCAN+rVV10": -2.55, "r²SCAN": -2.33, "rev-vdW-DF2": -2.27, "PBE0-D3(BJ)": -2.49}}, "r²SCAN+rVV10": {"zero-point_energies_to_add_eV": {"products": 0.16}, "bare_film": {"M's_neighbours_Å": "N 1.46, C 1.64, C 1.72", "X's_neighbours_Å": "B 1.63, B 1.64, Si 1.90, Si 1.98", "angles_at_X_from_M_degrees": [91, 117, 121], "distances_Å": {"M–X": 1.64}, "Bader_charges": {"M": 1.93, "X": -2.56}, "gap_at_Γ_eV": {"r²SCAN+rVV10": 2.25, "PBE0-D3(BJ)": 3.82}}, "products": {"distances_Å": {"M–X": 2.99, "M–Y": 1.36, "Y–H": 2.5, "X–H": 1.1}, "Bader_charges": {"M": 2.14, "X": -2.04, "Y": -1.47, "H": 0.02}, "Y's_neighbours_Å": "H 0.99, B 1.36", "gap_at_Γ_eV": {"r²SCAN+rVV10": 2.21, "PBE0-D3(BJ)": 3.8}}, "atoms_about_M_in_the_products_Å": "B(M) 0.00 0.00 0.00; O(Y) 0.45 0.77 1.03; N -1.33 -0.55 0.18; C 0.91 -0.32 -1.39; H 1.40 1.00 0.86; H(H) 0.47 -1.73 0.94; B 2.03 0.81 -1.31; Si -1.91 -1.14 -1.31; H -1.01 2.41 -0.59; B -0.08 -0.45 -2.64; B 1.69 -1.69 -1.23; N -1.43 0.06 -2.42; Si -2.30 -0.87 1.52; N 2.80 0.86 -0.10; C(X) 0.44 -2.82 0.89; N -0.89 -2.54 -1.48; N 2.79 -1.83 -0.29; B -0.42 -3.36 -0.35; H 0.00 2.98 1.72; N -1.46 -1.75 2.88; N 3.00 -0.87 2.29; Si -0.20 -3.05 2.62; Si 2.31 -3.26 0.65; N -0.34 -4.76 -0.73; N 1.29 -3.41 3.51; N 2.27 -4.88 0.04", "rates": {"25 °C": {"free_energy_of_reaction_eV": -1.94}, "400 °C": {"free_energy_of_reaction_eV": -1.28}, "900 °C": {"free_energy_of_reaction_eV": -0.42}}}}], "run_times": ["r²SCAN+rVV10 relaxation of the film alone, in VASP, 3 runs (124 atoms): 231 to 258 s each on 16 vCPUs (AMD EPYC, Intel Xeon).", "a search for the reaction's paths with the learned potential PET-MAD and D3(BJ), 3 runs (127 atoms): 5,823 to 7,237 s each on 8 vCPUs (AMD EPYC).", "r²SCAN+rVV10 search for the saddle and its two sides, in VASP, with the learned potential PET-MAD choosing the steps, 6 runs (127 atoms): 1,293 to 7,376 s each on 16 vCPUs (AMD EPYC, Intel Xeon).", "r²SCAN+rVV10 relaxation of the products, in VASP, with the learned potential PET-MAD choosing the steps, 6 runs (127 atoms): 179 to 2,306 s each on 16 vCPUs (AMD EPYC, Intel Xeon).", "single points in r²SCAN+rVV10, then rev-vdW-DF2, then r²SCAN, then PBE0-D3(BJ), in VASP, 18 runs (3 to 127 atoms): 158 to 1,657 s each on 16 vCPUs (AMD EPYC, Intel Xeon).", "r²SCAN+rVV10 vibrations of the reacting atoms, by finite differences, in VASP, 20 runs (124 to 127 atoms): 470 to 1,801 s each on 16 vCPUs (AMD EPYC, Intel Xeon).", "r²SCAN+rVV10 single points with no spin, opposed spins and as a triplet, in VASP, 10 runs (127 atoms): 399 to 777 s each on 16 vCPUs (AMD EPYC, Intel Xeon).", "r²SCAN+rVV10 relaxation of the film once the gas is taken out, in VASP, with the learned potential PET-MAD choosing the steps, 6 runs (124 atoms): 142 to 553 s each on 16 vCPUs (AMD EPYC, Intel Xeon).", "r²SCAN+rVV10 relaxation and vibrations of the free gas, in VASP (3 atoms): 507 s on 16 vCPUs (Intel Xeon)."]}